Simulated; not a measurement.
{"formula": "Ti3Mo3Ga2", "space_group": "R32", "property": "Bader charges", "method": {"name": "r²SCAN, with Bader's analysis of the density", "program": "our DFT code", "known_error": "In our tests on over 100 crystals, our DFT code's and VASP's mean charges of an element differed by 0.01 e in the median, and by about 0.3 e at most, in perchlorates, where our DFT code's match a calculation with all the electrons."}, "notes": ["A Bader charge is not an oxidation state: in a salt it's usually smaller, and in an alloy it also counts how the atoms share the space.", "Our own script averages the atoms' charges, and gives any maximum of the density on a bond between two like atoms of a non-metal or metalloid to those atoms.", "Electrons between the atoms, as in an electride, count as an atom's unless the density has a maximum there."], "caution": "The crystal's structure or ground state is in some doubt; see the notes after the results.", "structure": {"cell": {"a": 7.067, "c": 8.584}, "sites": [["Ti", "9d", 0.7358, 0, 0], ["Mo", "9e", 0.2491, 0, 0.5], ["Ga", "6c", 0, 0, 0.2489]], "relaxed_in": "r²SCAN", "starting_structure": "a calculated one from the Open Quantum Materials Database"}, "values": {"mean_charges_e": {"Ti": 1.15, "Mo": -0.55, "Ga": -0.9}, "mean_basin_volumes_Å3": {"Ti": 10.7, "Mo": 19.0, "Ga": 17.4}}, "ground_state": {"method": "r²SCAN", "program": "our DFT code", "energy_above_hull_meV_per_atom": 66, "magnetic_order": "ferromagnetic", "kind_of_order_is_decided_in_this_method": false}, "notes_on_the_results": {"notes": ["The remaining notes are on the crystal's structure and ground state.", "The magnetic order is undecided, since the lowest states are too close to rank with confidence. DFT often gives a metal weak moments that the real one lacks, so this one's may not be real."]}, "run_times": {"this_property": ["Our DFT code, r²SCAN single point with Bader charges (8 atoms, 686 k-points, spin-polarised): 2.3 min on 4 vCPUs (AMD EPYC)."]}}